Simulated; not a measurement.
{"formula": "Cd4TeSe3", "space_group": "P-43m", "property": "core-level shift in X-ray photoemission", "of": {"line": "Cd 3d", "reference": "cadmium, in space group 194"}, "method": {"name": "r²SCAN without spin–orbit coupling, with a core electron taken out of one atom in a supercell of 32 atoms, and the valence electrons relaxed (ΔSCF). Our own script subtracts the reference crystal's result", "program": "VASP 6.6.1, with our DFT code and pydefect 0.10.1 for a charged supercell's images", "known_error": "In our tests on 31 lines of mostly covalent crystals with a gap and no oxygen or halogen, it missed the measured shifts by 0.3 eV on average, usually too high, and by about 0.9 in diamond, AlN and ZnS, while in ionic oxides most shifts were about 1 eV too high."}, "notes": ["The hole leaves the supercell charged. The screening part includes a correction of +0.31 eV for its periodic images, with the electrons' permittivity of 6.9 that our DFT code gives in r²SCAN.", "Counted from the valence band's top, as the known error's measurements of such crystals are too, a shift tells as much of that top as of the atom's charge. Counted from the Fermi level, as most spectra are, the line would lie higher by up to that top's real distance from the conduction band. The top is r²SCAN's, whose error differs between kinds of state, so a small shift between two crystals with unlike tops may be the functional's.", "If the valence band's top is mainly of the p states of Te, spin–orbit coupling would raise it, and the shift with it, by tenths of an eV.", "A positive shift is a higher binding energy than the reference's. The initial-state part is from the level's depth in the ground state, and the screening part is positive where the hole is screened less well than in the reference. Satellites, vibrations and surfaces are left out.", "The level's depth is from the crystal's own cell, and the screening part from two runs of the supercell with the same settings, with the hole and without. There the hole's atom is a species of its own, and the others may have softer PAW files.", "The reference was calculated at its measured structure.", "The remaining notes are on the crystal's structure and ground state.", "Without spin–orbit coupling, a narrow gap in r²SCAN+rVV10 of a compound of Sb, Te, Hg or Tl can be too wide as well as too narrow.", "With spin–orbit coupling a gap in r²SCAN+rVV10 is usually too narrow, so it needn't be nearer the real one than the gap without."], "structure": {"cell": {"a": 6.206}, "sites": [["Cd", "4e", 0.2589, 0.2589, 0.2589], ["Te", "1a", 0, 0, 0], ["Se", "3c", 0, 0.5, 0.5]], "relaxed_in": "r²SCAN+rVV10", "starting_structure": "an ordered model of a disordered alloy, made by putting other elements into a structure from the Materials Project or the Crystallography Open Database and relaxing it with the learned potential PET-OMat"}, "values": {"binding_energy_from_the_valence_band_top_eV": 404.37, "binding_energy_shift_eV": -0.83, "initial_state_part_eV": -1.77, "screening_part_eV": 0.94, "counted_from": "the valence band's top", "reference_counted_from": "the Fermi level"}, "ground_state": {"method": "r²SCAN+rVV10", "program": "our DFT code", "energy_above_hull_meV_per_atom": 11, "magnetic_order": "none"}, "run_times": {"this_property": ["Our DFT code, r²SCAN DFPT permittivity and Born charges with their ground state (8 atoms, 128 k-points, 432-point k-mesh for the density and further k-points of its own for the field's response): 28 s on 16 vCPUs (AMD EPYC).", "pydefect, image-charge correction: 2 s on 4 vCPUs (Intel Xeon).", "Its runs, timed or not, include those on its reference."]}}